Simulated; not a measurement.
{"formula": "La4Ag", "space_group": "I4/m", "property": "electric field gradients and quadrupole couplings", "method": {"name": "r²SCAN", "program": "dft", "known_error": "These runs use the DFT code's usual PAW data, as the ground state did."}, "notes": ["The gradients are for atoms at rest. Vzz is the tensor's principal value of largest size. A coupling is the size of eQVzz/h, for the isotope's tabulated quadrupole moment Q (Stone, IAEA, INDC(NDS)-0833, 2021).", "The gradients are those of the magnetic state, whose order, uneven filling of the orbitals or slight distortion can give a site a gradient or an asymmetry that the structure's symmetry forbids. Where it makes a site's atoms differ, the largest is given. An NQR line leaves out the hyperfine field of that order, which would split it."], "caution": "Some of these results are doubtful; see the notes after them.", "structure": {"cell": {"a": 9.399, "c": 3.871}, "sites": [["La", "8h", 0.2314, 0.4225, 0], ["Ag", "2a", 0, 0, 0]], "relaxed_in": "r²SCAN", "starting_structure": "a calculated one from the Alexandria database"}, "values": {"sites": {"La": {"Vzz_1e21_V_per_m2": 6.89, "asymmetry": 0.2, "Vzz_axis": "at right angles to c", "isotope": "139La", "quadrupole_coupling_size_MHz": 34.3, "highest_NQR_line_MHz": 7.33}, "Ag": {"Vzz_1e21_V_per_m2": 2.06, "asymmetry": 0.0}}}, "ground_state": {"method": "r²SCAN", "program": "dft", "energy_above_hull_meV_per_atom": null, "magnetic_order": "antiferromagnetic"}, "notes_on_the_results": {"notes": ["At Ag, a coarser mesh of k-points may change the gradient by up to a quarter, or by 0.04 × 10²¹ V/m² where it is small.", "The remaining notes are on the crystal's structure and ground state.", "Only some starts reach its moments, and DFT often gives such a metal moments that the real one lacks, so this one's may not be real.", "We don't give the energy above the hull, which is in doubt."]}, "run_times": {"this_property": ["r²SCAN single point with electric field gradients (5 atoms, 3,000 k-points, spin-polarised): 6.5 min on 16 vCPUs (Intel Xeon).", "r²SCAN single point with electric field gradients on a coarser k-mesh as a check (5 atoms, 1,296 k-points, spin-polarised): 9.7 min on 4 vCPUs (Intel Xeon).", "Together these used 2.4 vCPU-hours."]}}